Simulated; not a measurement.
{"formula": "Ca2LaRuC4", "space_group": "C2/m", "property": "optical response and colour of a metal", "method": {"name": "r²SCAN", "program": "dft", "known_error": "In our tests on 21 metals, its reflectance near 633 nm missed the measured one by 4 percentage points in the median, but by 19 to 28 in copper, TiN and AuAl₂, and in an earlier test by 38 in VN."}, "notes": ["The spectrum is that of independent particles, without local fields or spin–orbit coupling. The free electrons' damping isn't calculated, but taken as 0.1 eV. The transitions between bands are smeared by 0.1 eV, and their lifetimes, which would smooth peaks and dips, are left out.", "A reflectance is a flat surface's at normal incidence, and the colour is that of its mirror reflection in daylight. They and ε are means over polarisations. The film is free-standing and has that mean ε, and the sunlight is AM1.5G. The sphere is far smaller than the wavelength, and a value for a range is a mean over photon energy. The dip is the lowest clear local minimum from 390 to 750 nm, and its place is only rough.", "r²SCAN misplaces the f levels of La, so the transitions from or to them are unreliable.", "The lowest plasmon is taken as the first energy at which ε₁ rises through zero with an ε₂ under 2, or under 5 if that zero is sharp. The strongest peak of energy loss can lie far higher. Over 8 eV ε₁ often grazes zero, so the plasmon can be many eV wide, and another zero could have counted. Its energy hasn't been tested against measurement."], "values": {"unscreened_plasma_energy_of_free_electrons_eV": 2.51, "least_unscreened_plasma_energy_over_polarisations_eV": 1.9, "polarisation_of_plasmon_and_onset": "in the direction in which the crystal conducts best", "lowest_plasmon_eV": 10.29, "interband_onset_eV": null, "reflectance_percent": {"450 nm": 41, "550 nm": 40, "633 nm": 36, "650 nm": 35}, "permittivity_at_633_nm": {"ε1": 8.9, "ε2": 9.8}, "dip_in_reflectance": {"wavelength_nm": 660, "reflectance_percent": 35}, "interband_ε2": {"0.5 eV": 17, "0.75 eV": 11, "1 eV": 12, "1.25 eV": 11, "1.5 eV": 9.8, "2 eV": 10, "3 eV": 8.8, "5 eV": 5.2}, "colour_CIELAB": {"L*": 69, "a*": -4, "b*": -1, "C*": 4}, "sunlight_absorbed_by_an_opaque_piece_percent": 60, "daylight_through_a_10_nm_film_percent": 32, "width_of_hyperbolic_range_eV": 0.0, "absorption_of_a_small_sphere_in_water_um2_per_um3": {"400 to 700 nm": 16, "700 to 1350 nm": 7.2}, "mean_interband_ε2_from_800_to_2500_nm": 12}, "structure": {"cell": {"a": 16.832, "b": 3.755, "c": 4.335, "beta": 99.54}, "sites": [["Ca", "4i", 0.1774, 0, 0.7115], ["La", "2a", 0, 0, 0], ["Ru", "2d", 0, 0.5, 0.5], ["C", "4i", 0.3289, 0, 0.7749], ["C", "4i", 0.394, 0, 0.6516]], "relaxed_in": "r²SCAN", "starting_structure": "a calculated one from the Open Quantum Materials Database"}, "ground_state": {"method": "r²SCAN", "program": "dft", "energy_above_hull_meV_per_atom": 72, "magnetic_order": "none"}, "notes_on_the_results": {"notes": ["The free electrons' plasma energy is 2.51 eV (2.8 at 39° from a, 2.7 along b and 1.9 at 49° from c). The plasmon is given for light polarised in the direction in which the crystal conducts best. That polarisation's ε₁ first rises through zero at 0.82 eV, but with an ε₂ of 14 that is too damped to count as a plasmon. The lowest zero that is sharp, or has little loss, is the plasmon at 10.29 eV.", "Up to 8 eV, the mean ε₂ of the transitions between bands has a local peak of 15 at 2.5 eV. For light polarised in the direction in which the crystal conducts best, the ε₂ of the transitions between bands is already over 1 at 0.3 eV, the lowest energy that is looked at, so no onset is given. A clear window, in which it stays under 1 just above the plasmon, is looked for only where the plasmon lies under 5 eV.", "At 633 nm, by axis, ε is 3.7 + 9.1i along b, 5.1 + 6.3i at 38° from c and 18 + 14i at 28° from a. Depending on the polarisation, the reflectance runs from 28 to 45%, a contrast of 17 points.", "The absorption of a small sphere of it in water has no strong, clear peak between 0.5 and 5 eV, but rises to 58 μm² per μm³ by 5 eV. The sphere's plasmon needs ε₁ near −3.5 and a small ε₂.", "From 2.62 eV to 5.11 eV, ε₁ is negative for one polarisation and positive for another, and that is the widest of several such stretches. But to count as hyperbolic it has to be larger in size than ε₂ in both, and no such range is 0.05 eV wide. Within that stretch it comes nearest at 3.52 eV, where ε is −4.8 + 8.2i at 20° from a and 3.6 + 5.7i at 30° from c."]}, "run_times": {"this_property": ["r²SCAN single point with independent-particle optics (8 atoms, 480 k-points, 240-point k-mesh for the optics, 101 bands, k·p interpolation between the k-points): 79 s on 4 vCPUs (AMD EPYC)."]}}